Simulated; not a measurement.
{"formula": "C13H13BrO3S", "space_group": "P-1", "property": "electric field gradients and quadrupole couplings", "method": {"name": "r²SCAN+rVV10", "program": "dft", "known_error": "In our tests on 74 crystals, 83 quadrupole couplings of various elements lay typically 10% from the measured ones, and within 25% four times in five, though small ones can be far off."}, "notes": ["The gradients are for atoms at rest. Vzz is the tensor's principal value of largest size. A coupling is the size of eQVzz/h, for the isotope's tabulated quadrupole moment Q (Stone, IAEA, INDC(NDS)-0833, 2021). A site's number counts its element's sites in the structure's order.", "Our tests had no ²H. Where water or a CH₃, NH₃ or NH₄ group turns, a measured coupling is an average, and can be far smaller.", "The remaining notes are on the crystal's structure and ground state.", "In a crystal of molecules, the gap in r²SCAN+rVV10 was typically 35 to 45% narrower than by G₀W₀ in our tests."], "caution": "Some of these results are doubtful; see the notes after them.", "values": {"sites": {"C1": {"Vzz_1e21_V_per_m2": 2.22, "asymmetry": 0.31}, "C2": {"Vzz_1e21_V_per_m2": 2.18, "asymmetry": 0.25}, "C3": {"Vzz_1e21_V_per_m2": -3.29, "asymmetry": 0.65}, "C4": {"Vzz_1e21_V_per_m2": -1.09, "asymmetry": 0.7}, "C5": {"Vzz_1e21_V_per_m2": -3.45, "asymmetry": 0.69}, "C6": {"Vzz_1e21_V_per_m2": 0.77, "asymmetry": 0.14}, "C7": {"Vzz_1e21_V_per_m2": -3.21, "asymmetry": 0.86}, "C8": {"Vzz_1e21_V_per_m2": 1.12, "asymmetry": 0.84}, "C9": {"Vzz_1e21_V_per_m2": 2.59, "asymmetry": 0.23}, "C10": {"Vzz_1e21_V_per_m2": 2.09, "asymmetry": 0.2}, "C11": {"Vzz_1e21_V_per_m2": 2.74, "asymmetry": 0.21}, "C12": {"Vzz_1e21_V_per_m2": 0.69, "asymmetry": 0.11}, "C13": {"Vzz_1e21_V_per_m2": 4.0, "asymmetry": 0.72}, "H1": {"Vzz_1e21_V_per_m2": 2.76, "asymmetry": 0.02, "isotope": "2H", "quadrupole_coupling_size_MHz": 0.191, "highest_NQR_line_MHz": 0.144}, "H2": {"Vzz_1e21_V_per_m2": 2.64, "asymmetry": 0.05, "isotope": "2H", "quadrupole_coupling_size_MHz": 0.183, "highest_NQR_line_MHz": 0.139}, "H3": {"Vzz_1e21_V_per_m2": 2.92, "asymmetry": 0.08, "isotope": "2H", "quadrupole_coupling_size_MHz": 0.202, "highest_NQR_line_MHz": 0.156}, "H4": {"Vzz_1e21_V_per_m2": 2.79, "asymmetry": 0.02, "isotope": "2H", "quadrupole_coupling_size_MHz": 0.193, "highest_NQR_line_MHz": 0.146}, "H5": {"Vzz_1e21_V_per_m2": 2.76, "asymmetry": 0.03, "isotope": "2H", "quadrupole_coupling_size_MHz": 0.191, "highest_NQR_line_MHz": 0.145}, "H6": {"Vzz_1e21_V_per_m2": 2.79, "asymmetry": 0.02, "isotope": "2H", "quadrupole_coupling_size_MHz": 0.193, "highest_NQR_line_MHz": 0.146}, "H7": {"Vzz_1e21_V_per_m2": 2.63, "asymmetry": 0.04, "isotope": "2H", "quadrupole_coupling_size_MHz": 0.182, "highest_NQR_line_MHz": 0.138}, "H8": {"Vzz_1e21_V_per_m2": 2.8, "asymmetry": 0.02, "isotope": "2H", "quadrupole_coupling_size_MHz": 0.194, "highest_NQR_line_MHz": 0.146}, "H9": {"Vzz_1e21_V_per_m2": 2.81, "asymmetry": 0.06, "isotope": "2H", "quadrupole_coupling_size_MHz": 0.194, "highest_NQR_line_MHz": 0.148}, "H10": {"Vzz_1e21_V_per_m2": 2.9, "asymmetry": 0.07, "isotope": "2H", "quadrupole_coupling_size_MHz": 0.2, "highest_NQR_line_MHz": 0.153}, "H11": {"Vzz_1e21_V_per_m2": 2.64, "asymmetry": 0.02, "isotope": "2H", "quadrupole_coupling_size_MHz": 0.182, "highest_NQR_line_MHz": 0.138}, "H12": {"Vzz_1e21_V_per_m2": 2.81, "asymmetry": 0.02, "isotope": "2H", "quadrupole_coupling_size_MHz": 0.194, "highest_NQR_line_MHz": 0.147}, "H13": {"Vzz_1e21_V_per_m2": 2.2, "asymmetry": 0.17, "isotope": "2H", "quadrupole_coupling_size_MHz": 0.152, "highest_NQR_line_MHz": 0.12}, "O1": {"Vzz_1e21_V_per_m2": 14.2, "asymmetry": 0.34, "isotope": "17O", "quadrupole_coupling_size_MHz": 8.79, "highest_NQR_line_MHz": 2.58}, "O2": {"Vzz_1e21_V_per_m2": 12.3, "asymmetry": 0.13, "isotope": "17O", "quadrupole_coupling_size_MHz": 7.63, "highest_NQR_line_MHz": 2.28}, "O3": {"Vzz_1e21_V_per_m2": -13.2, "asymmetry": 0.32, "isotope": "17O", "quadrupole_coupling_size_MHz": 8.16, "highest_NQR_line_MHz": 2.4}, "S": {"Vzz_1e21_V_per_m2": -26.6, "asymmetry": 0.66, "isotope": "33S", "quadrupole_coupling_size_MHz": 44.6, "highest_NQR_line_MHz": 23.9}, "Br": {"Vzz_1e21_V_per_m2": 73.6, "asymmetry": 0.09, "Vzz_axis": "towards a neighbouring C", "isotope": "79Br", "quadrupole_coupling_size_MHz": 549, "highest_NQR_line_MHz": 275}}}, "structure": {"cell": {"a": 7.313, "b": 9.872, "c": 9.888, "alpha": 98.41, "beta": 101.9, "gamma": 109.57}, "sites": [["C", "2i", 0.0591, 0.155, 0.1399], ["C", "2i", 0.0807, 0.6163, 0.8264], ["C", "2i", 0.086, 0.6228, 0.1846], ["C", "2i", 0.0968, 0.4738, 0.8126], ["C", "2i", 0.1147, 0.4073, 0.1619], ["C", "2i", 0.1132, 0.2511, 0.5394], ["C", "2i", 0.1356, 0.8695, 0.8471], ["C", "2i", 0.1586, 0.7829, 0.1927], ["C", "2i", 0.1889, 0.2964, 0.1438], ["C", "2i", 0.2108, 0.7586, 0.8307], ["C", "2i", 0.2953, 0.3896, 0.6211], ["C", "2i", 0.3033, 0.521, 0.5561], ["C", "2i", 0.3115, 0.8768, 0.3303], ["H", "2i", 0.0267, 0.7298, 0.4655], ["H", "2i", 0.0292, 0.8166, 0.178], ["H", "2i", 0.1101, 0.0642, 0.1279], ["H", "2i", 0.1078, 0.1575, 0.5873], ["H", "2i", 0.1206, 0.2219, 0.4302], ["H", "2i", 0.1748, 0.5519, 0.563], ["H", "2i", 0.2286, 0.8096, 0.1069], ["H", "2i", 0.2958, 0.4923, 0.4436], ["H", "2i", 0.3396, 0.3189, 0.1322], ["H", "2i", 0.3626, 0.7808, 0.8217], ["H", "2i", 0.4331, 0.3675, 0.6253], ["H", "2i", 0.4415, 0.6175, 0.6085], ["H", "2i", 0.4515, 0.0775, 0.4369], ["O", "2i", 0.2167, 0.5536, 0.1691], ["O", "2i", 0.348, 0.0179, 0.3431], ["O", "2i", 0.392, 0.8248, 0.4195], ["S", "2i", 0.3115, 0.4336, 0.8122], ["Br", "2i", 0.3009, 0.0668, 0.8515]], "relaxed_in": "r²SCAN+rVV10", "starting_structure": "a measured one from the Crystallography Open Database"}, "ground_state": {"method": "r²SCAN+rVV10", "program": "dft", "energy_above_hull_meV_per_atom": 183, "magnetic_order": "none"}, "notes_on_the_results": {"notes": ["By Löwdin's projections, Br's p orbital along the axis of Vzz holds 1.21 electrons, and the two across it 1.94 each on average. These counts move charge from anions to cations, so they compare only between sites with like neighbours, and to about 0.03 electron. In our tests such counts followed large changes of a gradient, but not always those of about 10%.", "Where the asymmetry is near 1, Vzz's sign and axis say little."]}, "run_times": {"this_property": ["r²SCAN+rVV10 single point with electric field gradients (62 atoms, 72 k-points): 33 s on 16 vCPUs (AMD EPYC).", "r²SCAN+rVV10 single point (62 atoms, 72 k-points): 43 s on 16 vCPUs (AMD EPYC).", "Together these used 20 vCPU-minutes."]}}